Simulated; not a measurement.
{"formula": "CuGaTeS", "space_group": "Cc", "property": "orbital make-up of the electronic states", "method": {"name": "r²SCAN, with Löwdin's projections of the states", "program": "our DFT code", "known_error": "In our tests on 61 crystals, our DFT code and VASP agreed within 0.05 eV on a centre and 1 point on a share nine times in ten, but another choice of orbitals often changes a share by 10 to 60% of itself, and typically moves a centre by 0.1 eV, or by 0.3 for an early metal's d and 0.7 for a metal's p."}, "notes": ["Our DFT code projects the states on free atoms' orbitals, made orthogonal by Löwdin's method, and our own script averages over energy, so counts and shares are approximate.", "A shell's centre is the mean energy of the middle 80% of its filled states, over all its element's atoms, and its marks are the means around their 10% and 90% points. Its count includes its share of the bonds, so a formally empty shell has one too.", "Energies are from the valence-band top, and states are counted down to −12 eV, or −17 for Ga 4s, Ga 4p, Te 5s, Te 5p and S 3p. A shell may have gaps between its marks, so its centre is a mean and needn't be a level. Weight in a distant band can pull a mark far out, and the centre too.", "The shares of the highest filled and the lowest empty state are means over any states that are degenerate with them. Those within 0.3 eV can differ, since a flatter band nearby can outweigh that state.", "The rest of the states lies in shells that aren't named, such as most elements' outer s, or in no orbital, as between the atoms. Most metals' empty p shells aren't projected on, so their neighbours' counts and shares take in part of that weight.", "These states are calculated without spin–orbit coupling, which would split Te 5p.", "The remaining notes are on the crystal's structure and ground state.", "r²SCAN puts Cu's and Ag's filled d levels too high, so such a compound's gap is typically 0.6 to 1.1 eV too narrow, and can close."], "values": {"filled_shells": {"Cu 3d": {"electrons_per_atom": 9.8, "centre_eV": -2.1, "lower_mark_eV": -3.7, "upper_mark_eV": -1.0}, "Ga 4s": {"electrons_per_atom": 1.1, "centre_eV": -7.8, "lower_mark_eV": -13.6, "upper_mark_eV": -3.4}, "Ga 4p": {"electrons_per_atom": 1.8, "centre_eV": null, "lower_mark_eV": null, "upper_mark_eV": -1.8}, "Te 5s": {"electrons_per_atom": 1.7, "centre_eV": -11.7, "lower_mark_eV": -12.3, "upper_mark_eV": -7.2}, "Te 5p": {"electrons_per_atom": 4.4, "centre_eV": -3.21, "lower_mark_eV": -6.0, "upper_mark_eV": -0.7}, "S 3p": {"electrons_per_atom": 4.7, "centre_eV": -4.48, "lower_mark_eV": -6.9, "upper_mark_eV": -1.5}}, "shares_within_0.3_eV_of_the_valence_band_top_percent": {"Cu 3d": 38, "Te 5p": 34, "S 3p": 22, "Ga 4p": 2, "the rest": 3}, "shares_within_0.3_eV_of_the_conduction_band_bottom_percent": {"Ga 4s": 31, "Te 5p": 15, "Te 5s": 9, "S 3p": 8, "Cu 3d": 3, "Ga 4p": 2, "the rest": 31}, "shares_of_the_highest_filled_state_percent": {"Cu 3d": 38, "Te 5p": 31, "S 3p": 27, "Ga 4p": 2, "the rest": 2}, "shares_of_the_lowest_empty_state_percent": {"Ga 4s": 32, "Te 5p": 12, "Te 5s": 11, "S 3p": 4, "Cu 3d": 2, "Ga 4p": 2, "the rest": 37}}, "structure": {"cell": {"a": 8.021, "b": 8.025, "c": 6.854, "beta": 124.91}, "sites": [["Cu", "4a", 0, 0.1517, 0], ["Ga", "4a", 0.0433, 0.3916, 0.4996], ["Te", "4a", 0.1456, 0.1189, 0.7502], ["S", "4a", 0.1524, 0.3752, 0.2495]], "relaxed_in": "r²SCAN", "starting_structure": "a calculated one from the Open Quantum Materials Database"}, "ground_state": {"method": "r²SCAN", "program": "our DFT code", "energy_above_hull_meV_per_atom": 40, "magnetic_order": "none"}, "notes_on_the_results": {"notes": ["Part of Ga 4p lies far down, among the s bands, which pull its lower mark down to −13.5 eV, and can pull its centre too, which comes out at −6.08 eV, so neither is given as a value."]}, "run_times": {"this_property": ["Our DFT code, r²SCAN single point with density of states (8 atoms, 180 k-points, 1,210-point k-mesh for the density of states): 32 s on 16 vCPUs (AMD EPYC)."]}}